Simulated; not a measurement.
{"formula": "V2CrGe6", "space_group": "C222", "property": "plasma frequency and Fermi velocity", "method": {"name": "r²SCAN", "program": "The DFT code and BoltzTraP2 26.3.1", "known_error": "In our tests on 28 metals, its plasma frequencies missed the measured ones by 13% in the median and were mostly too high, most of all in the magnets Fe and FeSn, at 1.7 and 2.6 times the measured."}, "notes": ["BoltzTraP2 interpolated the bands from 285 irreducible k-points. The sums over the Fermi surface are at 300 K, without spin–orbit coupling. The plasma frequency is Drude's, unscreened. All electrons are taken to have one mean free path λ, which isn't calculated. Correlations that make electrons heavier are left out.", "These are the figures of the magnetic order that is given, and can change much with that order.", "The remaining notes are on the crystal's structure and ground state.", "r²SCAN puts the magnetic metals Cr, Fe and Co too low in energy beside many of their compounds, so one that has been made can seem unstable, most of all where that element is among its competing phases.", "r²SCAN can give a metal moments that are too large, or that the real one lacks, and can choose the wrong order."], "values": {"plasma_frequency_eV": 2.52, "rms_fermi_velocity_1e5_m_per_s": 3.95, "resistivity_times_mean_free_path_1e-16_ohm_m2": 34.1, "lowest_plasma_frequency_eV": 2.32, "highest_plasma_frequency_eV": 2.76, "resistivity_times_mean_free_path_along_best_axis_1e-16_ohm_m2": 32.8, "resistivity_times_mean_free_path_along_worst_axis_1e-16_ohm_m2": 36.1, "spin_polarisation_of_current_percent": -73}, "structure": {"cell": {"a": 4.746, "b": 8.313, "c": 6.626}, "sites": [["V", "4k", 0.25, 0.25, 0.6715], ["Cr", "2a", 0, 0, 0], ["Ge", "4g", 0, 0.3361, 0], ["Ge", "8l", 0.2497, 0.0855, 0.3355]], "relaxed_in": "r²SCAN", "starting_structure": "a calculated one from the Alexandria database"}, "ground_state": {"method": "r²SCAN", "program": "dft", "energy_above_hull_meV_per_atom": 120, "magnetic_order": "ferromagnetic"}, "notes_on_the_results": {"notes": ["The plasma frequency is 2.76 eV along c, 2.45 along a and 2.32 along b, with a root mean square of 2.52.", "The resistivity times λ is 32.8 × 10⁻¹⁶ Ω m² along c, 33.4 along a and 36.1 along b, with a harmonic mean of 34.1.", "The mean plasma frequency is 0.93 eV for the majority spin and 2.34 eV for the minority spin, which add in squares. In these sums the two spins have 0.05 and 0.17 states per eV and atom, with root-mean-square velocities of 2.96 and 4.22 × 10⁵ m/s. With one relaxation time, the current's spin polarisation is 73%, in favour of the minority spin."]}, "run_times": {"this_property": ["r²SCAN single point with band energies, 3 runs (9 atoms, 1,152 k-points, spin-polarised): from 57 s (bands at 111 k-points) to 81 s (bands at 320 k-points) on 16 vCPUs (Intel Xeon), summing to 3.6 min.", "BoltzTraP2, band interpolation and Boltzmann transport, 2 runs (9 atoms): 5 s (9 bands, 111 irreducible k-points) and 5 s (10 bands, 285 irreducible k-points) on 4 vCPUs (AMD EPYC).", "Together these used 58 vCPU-minutes."]}}